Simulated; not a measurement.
{"formula": "BaSn2F6", "space_group": "C2/c", "property": "electronic permittivity and Born charges", "method": {"name": "HSE06 perturbation theory, with the ions held, on the structure from r²SCAN", "program": "dft", "known_error": "In our tests of HSE06 on 19 crystals without moments, the electronic permittivity was typically 2% from the measured one, and at worst 35% too low."}, "notes": ["The indices and the reflectance, at normal incidence, hold well below the gap and above the vibrations, and the polarisability is by Clausius and Mossotti's relation. A single permittivity is a mean over directions, and the single index and the reflectance follow from the mean electronic permittivity. The principal indices are listed lowest first, and the birefringence is their spread.", "Tensors have x along a and y in the plane of a and b, and a Born tensor is that of the atom at its site's listed position, with a row for each direction of the field. An element's sites are numbered in the structure's order.", "The structure's stability wasn't tested in HSE06.", "The values leave out spin–orbit coupling.", "The remaining notes are on the crystal's structure and ground state.", "The gap of a halide in r²SCAN is typically 25 to 35% too narrow, by our tests."], "values": {"electronic_permittivity": 2.78, "refractive_index": 1.67, "principal_refractive_indices": [1.626, 1.683, 1.692], "birefringence": 0.066, "reflectance_below_the_gap": 0.063, "electronic_polarisability_Å3_per_formula_unit": 14.7, "electronic_permittivity_tensor": [[2.86, 0, 0], [0, 2.64, 0], [0, 0, 2.83]], "born_charges_e": [{"site": "Ba", "mean": 2.8, "tensor": [[2.84, 0, 0.06], [0, 2.7, 0], [0.03, 0, 2.84]]}, {"site": "Sn", "mean": 2.67, "tensor": [[2.74, 0.05, -0.17], [0.09, 2.41, -0.02], [-0.13, 0.05, 2.87]]}, {"site": "F1", "mean": -1.36, "tensor": [[-0.91, -0.29, -0.2], [-0.11, -1.8, -0.29], [-0.12, -0.38, -1.38]]}, {"site": "F2", "mean": -1.35, "tensor": [[-1.7, 0.46, -0.36], [0.3, -1.08, 0.34], [-0.46, 0.47, -1.25]]}, {"site": "F3", "mean": -1.36, "tensor": [[-1.55, -0.18, 0.7], [0.01, -0.88, 0.03], [0.69, 0.18, -1.66]]}]}, "structure": {"cell": {"a": 11.934, "b": 8.185, "c": 8.412, "beta": 126.37}, "sites": [["Ba", "4e", 0, 0.1396, 0.25], ["Sn", "8f", 0.1615, 0.4064, 0.7434], ["F", "8f", 0.0866, 0.3648, 0.1184], ["F", "8f", 0.14, 0.0066, 0.6082], ["F", "8f", 0.1941, 0.3821, 0.5268]], "relaxed_in": "r²SCAN", "starting_structure": "a calculated one from the Alexandria database"}, "ground_state": {"method": "r²SCAN", "program": "dft", "energy_above_hull_meV_per_atom": 0, "magnetic_order": "none"}, "run_times": {"this_property": ["HSE06 single point (18 atoms, 2×2×2 k-mesh): 12 s on 16 vCPUs (AMD EPYC).", "HSE06 DFPT permittivity and Born charges with their ground state (18 atoms, 2×2×2 k-mesh, further k-points of its own for the field's response): 50 s on 16 vCPUs (AMD EPYC).", "Together these used 17 vCPU-minutes."]}}